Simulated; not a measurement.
{"formula": "Sc2Co12As7", "space_group": "P-6", "property": "magnetic moments under pressure", "method": {"name": "r²SCAN, from cells of slightly less and more volume with the shape and atoms relaxed, at 0 K", "program": "dft", "known_error": "In our tests of r²SCAN on three strongly magnetic metals, the net moment's fall with pressure was within 12% of the measured one in two of them, but three times too small in YFe₂, and in 29 crystals whose d ln m/d ln V was 1 or more, another meta-GGA found no magnetic order in half, and typically differed by a factor of two in the rest."}, "notes": ["The remaining notes are on the crystal's structure and ground state.", "r²SCAN puts the magnetic metals Cr, Fe and Co too low in energy beside many of their compounds, so one that has been made can seem unstable, most of all where that element is among its competing phases.", "r²SCAN can give a metal moments that are too large, or that the real one lacks, and can choose the wrong order."], "values": {"log_moment_slope_with_log_volume": 1.02, "hydrostatic_bulk_modulus_GPa": 173}, "structure": {"cell": {"a": 9.167, "c": 3.703}, "sites": [["Sc", "1a", 0, 0, 0], ["Sc", "1d", "1/3", "2/3", 0.5], ["Co", "3j", 0.0957, 0.3909, 0], ["Co", "3j", 0.3869, 0.211, 0], ["Co", "3k", 0.0501, 0.7647, 0.5], ["Co", "3k", 0.5481, 0.1203, 0.5], ["As", "1e", "2/3", "1/3", 0], ["As", "3j", 0.0829, 0.6303, 0], ["As", "3k", 0.2535, 0.0414, 0.5]], "relaxed_in": "r²SCAN", "starting_structure": "a calculated one from the Open Quantum Materials Database"}, "ground_state": {"method": "r²SCAN", "program": "dft", "energy_above_hull_meV_per_atom": 48, "magnetic_order": "ferromagnetic"}, "notes_on_the_results": {"notes": ["With 2% less and more volume (steps of 0.02 in ln V), and the shape and atoms relaxed, in the same magnetic order, the pressure changes by +3.66 and −3.28 GPa, which is a bulk modulus of 173 GPa. Each 1% of volume changes a by 0.29% and c by 0.42%.", "The integral of the spin density's size, which is 0.56 μB per atom, changes by −1.92% when squeezed and by +2.17% when stretched, so d ln m/d ln V is 1.02. The net moment changes by −0.117 and +0.140 μB per formula unit."]}, "run_times": {"this_property": ["r²SCAN relaxation in a fixed cell, 5 runs (21 atoms, 468 k-points, spin-polarised): from 2.0 min (2 steps) to 3.9 min (4 steps) on 16 vCPUs (Intel Xeon), summing to 14 min."]}}